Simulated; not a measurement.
{"material": "I4/m Ti₅Se₄(110) on Pm-3m HoMg(100)", "family": "joints between two conductors", "design": {"substrate": "HoMg", "film": "Ti5Se4", "fit": 1}, "method": "One abrupt interface between two stoichiometric slabs in vacuum, at 0 K, with the film strained to the substrate. Indices are on the axes of each space group's standard setting. Each crystal was relaxed beforehand in r²SCAN+rVV10 in VASP. The learned potential PET-MAD ranked its faces and endings, and with D3 chose the arrangement, and but for magnetic metals and some other magnets set the film's thinning and inner displacements and each slab's far face, which DFT holds as they are. r²SCAN+rVV10 in our DFT code (PAW, 480 eV, dipole correction) relaxed up to 6 Å on each side of the interface, and the same atoms of each slab alone, for up to three pairs of endings. The values are those of the pair with the highest work of separation less the cost of its two cuts, which is the potential's less what the bare slabs gain in DFT.", "check_against_measurements": {"summary": "The works were compared with published values for 30 pairs. The 6 pairs of solid elements, whose values rest on estimated surface energies, were 0.27 J/m² off (root mean square), but the 24 of a metal on a carbide, nitride or boride, mostly measured as liquid drops and then raised by 28% (the median by which the solid metals' calculated surface energies exceed their liquids' measured surface tensions), were 1.3 J/m² too high on average, and their differences hardly beat predicting none (1.15 against 1.26 J/m²). The work functions of 41 faces, nearly all of elements, were 0.31 eV off, and 0.11 eV too low on average. Works between other compounds, and the distance, are unchecked. About a fifth of the library was added after this comparison: most of its magnets, ordered alloys and semimetals, every crystal of over 24 atoms, and those with Pr, Nd or a noble gas.", "properties": {"work of separation": {"bar": "missed, with an error in a change of 1.18 J/m², against a bar of 0.45 and 1.44 for predicting no change", "least_change_taken_as_resolved": "1.45 J/m²"}, "contact potential": {"bar": "missed, with an error in a change of 0.41 eV, against a bar of 0.30 and 0.82 for predicting no change", "least_change_taken_as_resolved": "0.45 eV"}}}, "known_limit": "Where our DFT code holds a lanthanide's 4f shell in the core, it uses pslibrary's PAW files with an added f projector. That projector was set by agreement with VASP, so a repeat in VASP isn't wholly independent.", "warnings": ["The 4f electrons of Ho are held in the core, as for a trivalent atom, by pslibrary's PAW files with an added f projector that was set by agreement with VASP.", "Nothing tests how far the two crystals would react in time, or whether this interface could be grown. Other faces, endings or oxygen contents can give very different values."], "substrate": {"formula": "HoMg", "space_group": "Pm-3m", "lattice_lengths_A": [3.764, 3.764, 3.764], "face": "(100)", "cells_in_the_ending": 1, "outer_planes_before_relaxing": "Ho, Mg at 1.9 Å", "on_the_relaxed_bare_face": "each element's outermost atom lies at a depth of 0.0 Å for Ho and 1.8 Å for Mg", "bare_work_function_eV": 3.03}, "film": {"formula": "Ti5Se4", "space_group": "I4/m", "lattice_lengths_A": [9.658, 9.658, 3.485], "face": "(110)", "cells_in_the_ending": 1, "outer_planes_before_relaxing": "TiSe, Se at 0.8 Å, Ti at 1.8 Å, Ti at 2.3 Å", "on_the_relaxed_bare_face": "each element's outermost atom lies at a depth of 0.0 Å for Se and 0.2 Å for Ti", "note": "The lattice lengths are the unstrained crystal's, and the bare levels the strained film's.", "bare_work_function_eV": 3.54}, "fit": "5 cells of Ti₅Se₄(110) on 8 of HoMg(100), with [1-13] along [012], in 113.3 Å² and 154 atoms; the film is strained by −1.4% and −3.4% in the plane and +1.5% along its normal", "values": {"work_of_separation_J_per_m2": 1.68, "shortest_distance_across_A": 2.77, "contact_potential_eV": 0.51}, "standard_errors": {}, "definitions": {"work_of_separation_J_per_m2": "The energy to part the interface into two relaxed slabs, with the film still strained.", "shortest_distance_across_A": "The shortest distance between an atom of the substrate and one of the film.", "contact_potential_eV": "The film's work function less the substrate's, on the bare faces that join."}, "search": ["the learned potential PET-MAD, with D3's dispersion, relaxed 32 placings of 2 pairs of endings, and has a work of separation of 1.82 J/m² for this one", "HoMg ends, before relaxing and in one cell of its face, in Ho, Mg at 1.9 Å", "Ti₅Se₄ ends, before relaxing and in one cell of its face, in TiSe, Se at 0.8 Å, Ti at 1.8 Å, Ti at 2.3 Å", "the potential has no spin, and was given Y in place of Ho"], "other_endings": ["in the same DFT with HoMg ending in Mg, Ho at 1.9 Å, which ranks 0.81 J/m² behind: contact potential −0.04 eV and work of separation 0.88 J/m², with a bare work function of 3.58 eV for HoMg and Se–Mg nearest across (its joined cell's furthest atom, of Mg, moved 0.65 Å)"], "bonding": "shortest distance across 2.77 Å (Se–Ho, the film's atom first); contacts within 1.17 times their covalent radii and 0.7 Å of both atoms' shortest: Se–Ho 13.2 per nm² at 2.77–3.56 Å, Ti–Ho 7.1 per nm² at 2.82–3.40 Å", "structure": {"cell_A": [[3.764, 7.527, 0.0], [-11.291, 7.527, 0.0], [0.0, 0.0, 40.32]], "symbols": "Mg Ho Mg Ho Mg Ho Mg Ho Mg Ho Mg Ho Mg Ho Mg Ho Mg Ho Mg Ho Mg Ho Mg Ho Mg Ho Mg Ho Mg Ho Mg Ho Mg Ho Mg Ho Mg Ho Mg Ho Mg Ho Mg Ho Mg Ho Mg Ho Mg Ho Mg Ho Mg Ho Mg Ho Mg Ho Mg Ho Mg Ho Mg Ho Se Ti Se Ti Ti Ti Se Ti Se Se Ti Se Ti Ti Ti Se Ti Se Se Ti Se Ti Ti Ti Se Ti Se Se Ti Se Ti Ti Ti Se Ti Se Se Ti Se Ti Ti Ti Se Ti Se Se Ti Se Ti Ti Ti Se Ti Se Se Ti Se Ti Ti Ti Se Ti Se Se Ti Se Ti Ti Ti Se Ti Se Se Ti Se Ti Ti Ti Se Ti Se Se Ti Se Ti Ti Ti Se Ti Se", "substrate_atoms": 64, "positions_from_the_learned_potential_A": [[-5.65, 9.41, 6.58], [-7.53, 7.53, 8.56], [-5.64, 9.41, 10.49], [-7.53, 7.53, 12.38], [-5.65, 9.41, 14.26], [-7.57, 7.53, 16.17], [-5.69, 9.25, 18.1], [-7.59, 7.23, 20.57], [-5.65, 13.17, 6.58], [-7.53, 11.29, 8.56], [-5.64, 13.17, 10.49], [-7.53, 11.29, 12.38], [-5.65, 13.17, 14.26], [-7.54, 11.31, 16.24], [-5.57, 13.19, 18.28], [-7.39, 11.11, 19.97], [-1.88, 5.65, 6.58], [-3.77, 3.76, 8.56], [-1.88, 5.64, 10.49], [-3.76, 3.76, 12.38], [-1.88, 5.65, 14.26], [-3.74, 3.85, 16.16], [-1.57, 5.84, 18.13], [-3.51, 3.88, 19.66], [-1.88, 9.41, 6.58], [-3.77, 7.53, 8.56], [-1.88, 9.41, 10.49], [-3.76, 7.53, 12.38], [-1.88, 9.41, 14.26], [-3.76, 7.47, 16.16], [-1.84, 9.4, 17.96], [-3.87, 7.3, 19.74], [-5.65, 5.65, 6.58], [-3.77, 11.29, 8.56], [-5.64, 5.64, 10.49], [-3.76, 11.29, 12.38], [-5.65, 5.65, 14.26], [-3.85, 11.24, 16.2], [-5.88, 5.61, 18.03], [-3.53, 11.01, 20.17], [-9.41, 9.41, 6.58], [3.76, 7.53, 8.56], [-9.41, 9.41, 10.49], [0.0, 0.0, 12.38], [-9.41, 9.41, 14.26], [-11.26, 7.51, 16.21], [-9.34, 9.33, 18.24], [-0.27, 0.28, 19.98], [1.88, 5.65, 6.58], [-0.0, 3.76, 8.56], [1.88, 5.64, 10.49], [0.0, 3.76, 12.38], [1.88, 5.65, 14.26], [0.02, 3.74, 16.25], [1.8, 5.76, 18.13], [0.17, 4.11, 20.32], [-1.88, 1.88, 6.58], [-0.0, 7.53, 8.56], [-1.88, 1.88, 10.49], [0.0, 7.53, 12.38], [-1.88, 1.88, 14.26], [0.04, 7.57, 16.1], [-1.93, 1.86, 18.04], [-0.53, 8.1, 20.57], [-0.42, 2.97, 33.74], [-7.37, 12.67, 33.47], [-8.24, 10.35, 32.99], [-10.29, 9.33, 31.92], [-1.73, 2.32, 31.44], [-8.96, 11.88, 31.02], [0.26, 3.31, 29.96], [-0.59, 1.01, 29.21], [-7.58, 10.68, 29.19], [0.31, 1.46, 26.87], [-6.66, 11.15, 26.85], [-9.03, 11.84, 26.12], [0.19, 3.27, 25.04], [-1.02, 0.79, 24.61], [-8.28, 10.36, 24.18], [-10.34, 9.32, 23.02], [-1.46, 2.5, 22.33], [-8.41, 12.16, 22.33], [-1.93, 5.98, 33.74], [2.42, 8.15, 33.47], [1.54, 5.84, 32.99], [-0.51, 4.81, 31.92], [-3.24, 5.33, 31.44], [0.83, 7.36, 31.02], [-1.25, 6.32, 29.96], [-2.1, 4.02, 29.21], [2.2, 6.16, 29.19], [-1.2, 4.47, 26.84], [3.11, 6.62, 26.85], [0.75, 7.33, 26.09], [-1.32, 6.29, 25.01], [-2.51, 3.8, 24.53], [1.55, 5.82, 24.18], [-0.51, 4.78, 23.08], [-2.79, 5.45, 22.27], [1.57, 7.6, 22.3], [-3.43, 8.99, 33.74], [-2.85, 3.64, 33.47], [0.04, 8.85, 32.99], [-2.01, 7.82, 31.92], [-4.74, 8.34, 31.44], [-0.68, 10.37, 31.02], [-2.75, 9.34, 29.96], [-3.6, 7.03, 29.21], [0.7, 9.17, 29.19], [-2.69, 7.48, 26.84], [-2.16, 2.1, 26.83], [-0.73, 10.34, 26.03], [-2.81, 9.3, 25.01], [-4.01, 6.83, 24.54], [0.06, 8.82, 24.1], [-2.05, 7.81, 23.04], [-4.43, 8.65, 22.34], [-3.92, 3.11, 22.29], [-4.94, 12.0, 33.74], [-4.35, 6.65, 33.47], [-5.23, 4.33, 32.99], [-3.52, 10.83, 31.92], [-6.25, 11.35, 31.44], [-5.95, 5.85, 31.02], [-4.26, 12.35, 29.96], [-5.11, 10.04, 29.21], [-4.57, 4.66, 29.19], [-4.17, 10.5, 26.86], [-3.66, 5.11, 26.83], [-5.98, 5.85, 26.07], [-4.27, 12.32, 25.06], [-5.5, 9.87, 24.58], [-5.2, 4.39, 24.12], [-3.5, 10.88, 23.07], [-5.86, 11.65, 22.47], [-5.28, 6.2, 22.13], [-10.21, 7.49, 33.74], [-5.86, 9.66, 33.47], [-6.74, 7.34, 32.99], [-8.79, 6.32, 31.92], [-7.75, 14.36, 31.44], [-7.45, 8.86, 31.02], [-9.53, 7.83, 29.96], [-6.61, 13.05, 29.21], [-6.08, 7.67, 29.19], [-5.68, 13.52, 26.87], [-5.15, 8.15, 26.84], [-7.49, 8.84, 26.08], [-9.59, 7.84, 25.06], [-7.01, 12.83, 24.63], [-6.65, 7.39, 24.11], [-8.7, 6.36, 23.14], [-7.29, 14.42, 22.59], [-6.88, 9.29, 22.33]], "relaxed_positions_A": [[-5.65, 9.41, 6.58], [-7.53, 7.53, 8.56], [-5.64, 9.41, 10.49], [-7.53, 7.53, 12.38], [-5.65, 9.41, 14.26], [-7.55, 7.53, 16.15], [-5.63, 9.27, 18.01], [-7.56, 7.23, 20.43], [-5.65, 13.17, 6.58], [-7.53, 11.29, 8.56], [-5.64, 13.17, 10.49], [-7.53, 11.29, 12.38], [-5.65, 13.17, 14.26], [-7.53, 11.31, 16.18], [-5.55, 13.14, 18.19], [-7.36, 11.08, 19.88], [-1.88, 5.65, 6.58], [-3.77, 3.76, 8.56], [-1.88, 5.64, 10.49], [-3.76, 3.76, 12.38], [-1.88, 5.65, 14.26], [-3.73, 3.83, 16.11], [-1.56, 5.78, 18.06], [-3.54, 3.9, 19.59], [-1.88, 9.41, 6.58], [-3.77, 7.53, 8.56], [-1.88, 9.41, 10.49], [-3.76, 7.53, 12.38], [-1.88, 9.41, 14.26], [-3.74, 7.46, 16.11], [-1.86, 9.42, 17.87], [-3.82, 7.3, 19.64], [-5.65, 5.65, 6.58], [-3.77, 11.29, 8.56], [-5.64, 5.64, 10.49], [-3.76, 11.29, 12.38], [-5.65, 5.65, 14.26], [-3.85, 11.24, 16.1], [-5.84, 5.59, 17.94], [-3.5, 11.0, 20.05], [-9.41, 9.41, 6.58], [3.76, 7.53, 8.56], [-9.41, 9.41, 10.49], [0.0, 0.0, 12.38], [-9.41, 9.41, 14.26], [-11.24, 7.5, 16.18], [-9.35, 9.36, 18.16], [-0.2, 0.21, 19.86], [1.88, 5.65, 6.58], [-0.0, 3.76, 8.56], [1.88, 5.64, 10.49], [0.0, 3.76, 12.38], [1.88, 5.65, 14.26], [0.02, 3.72, 16.17], [1.81, 5.7, 18.05], [0.18, 4.04, 20.26], [-1.88, 1.88, 6.58], [-0.0, 7.53, 8.56], [-1.88, 1.88, 10.49], [0.0, 7.53, 12.38], [-1.88, 1.88, 14.26], [0.06, 7.58, 16.09], [-1.88, 1.91, 18.03], [-0.55, 8.1, 20.44], [-0.39, 3.01, 33.69], [-7.34, 12.71, 33.43], [-8.21, 10.39, 32.95], [-10.26, 9.37, 31.87], [-1.7, 2.35, 31.4], [-8.93, 11.92, 30.98], [0.29, 3.35, 29.91], [-0.56, 1.05, 29.16], [-7.55, 10.72, 29.15], [0.28, 1.48, 26.78], [-6.68, 11.17, 26.76], [-9.05, 11.86, 26.06], [0.18, 3.27, 24.95], [-1.05, 0.82, 24.51], [-8.33, 10.36, 24.12], [-10.39, 9.33, 22.93], [-1.49, 2.56, 22.23], [-8.47, 12.17, 22.21], [-1.89, 6.02, 33.69], [2.45, 8.19, 33.43], [1.57, 5.87, 32.95], [-0.48, 4.85, 31.87], [-3.21, 5.37, 31.4], [0.86, 7.4, 30.98], [-1.21, 6.36, 29.91], [-2.07, 4.06, 29.16], [2.23, 6.2, 29.15], [-1.22, 4.48, 26.75], [3.1, 6.63, 26.78], [0.73, 7.34, 26.03], [-1.35, 6.32, 24.89], [-2.54, 3.8, 24.45], [1.52, 5.83, 24.11], [-0.51, 4.79, 23.0], [-2.79, 5.39, 22.17], [1.55, 7.62, 22.18], [-3.4, 9.03, 33.69], [-2.82, 3.68, 33.43], [0.07, 8.89, 32.95], [-1.98, 7.86, 31.87], [-4.71, 8.38, 31.4], [-0.65, 10.41, 30.98], [-2.72, 9.37, 29.91], [-3.57, 7.07, 29.16], [0.73, 9.21, 29.15], [-2.72, 7.49, 26.74], [-2.19, 2.12, 26.74], [-0.77, 10.35, 25.96], [-2.84, 9.29, 24.89], [-4.03, 6.82, 24.43], [0.01, 8.8, 24.04], [-2.09, 7.8, 22.89], [-4.46, 8.69, 22.22], [-3.99, 3.08, 22.19], [-4.91, 12.04, 33.69], [-4.32, 6.69, 33.43], [-5.2, 4.37, 32.95], [-3.49, 10.87, 31.87], [-6.22, 11.39, 31.4], [-5.91, 5.89, 30.98], [-4.23, 12.39, 29.91], [-5.08, 10.08, 29.16], [-4.54, 4.7, 29.15], [-4.2, 10.52, 26.76], [-3.68, 5.12, 26.74], [-6.0, 5.86, 26.01], [-4.3, 12.35, 24.95], [-5.53, 9.89, 24.48], [-5.24, 4.4, 24.05], [-3.54, 10.9, 22.98], [-5.89, 11.7, 22.37], [-5.28, 6.22, 22.03], [-10.17, 7.53, 33.69], [-5.83, 9.7, 33.43], [-6.71, 7.38, 32.95], [-8.76, 6.36, 31.87], [-7.72, 14.4, 31.4], [-7.42, 8.9, 30.98], [-9.49, 7.87, 29.91], [-6.58, 13.09, 29.16], [-6.05, 7.71, 29.15], [-5.7, 13.54, 26.77], [-5.17, 8.16, 26.76], [-7.51, 8.85, 26.02], [-9.61, 7.86, 24.94], [-7.05, 12.85, 24.54], [-6.66, 7.4, 24.05], [-8.69, 6.39, 23.04], [-7.3, 14.41, 22.52], [-6.92, 9.31, 22.22]], "largest_force_eV_per_A": 0.033}, "run_times": ["structure search with the learned potential PET-MAD and D3 (154 atoms): 191 s on 16 vCPUs (Intel Xeon).", "r²SCAN+rVV10 relaxation of a slab in our DFT code, 5 runs (64 to 154 atoms): 113 to 1,589 s each on 16 vCPUs (Intel Xeon).", "r²SCAN+rVV10 single point of a slab in our DFT code, 2 runs (154 atoms): 397 to 566 s each on 60 vCPUs (AMD EPYC, Intel Xeon).", "r²SCAN+rVV10 single point of a slab in our DFT code, 3 runs (64 to 90 atoms): 59 to 254 s each on 16 vCPUs (Intel Xeon)."]}